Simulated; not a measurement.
{"formula": "Ta2O5", "space_group": "C2/c", "property": "point defect", "of": {"defect": "H on O's site", "site": ["O", "8f", 0.1103, 0.4452, 0.975]}, "method": {"name": "DD-RSH-CAM supercell at one k-point, with the atoms relaxed from where r²SCAN left them after a search in PBEsol, and corrected for its size, with r²SCAN's changes of energy in a larger supercell of 168 atoms", "program": "VASP 6.6.1, with our DFT code for the band gap and the permittivities, and pydefect 0.10.1 for the correction", "known_error": "This sort of defect wasn't checked systematically, but donors' levels deeper than 0.1 eV were 0.4 eV from measured ones on average, and anion vacancies' 0.2 eV; those tests had no larger supercell and no relaxation in the hybrid. This method failed a later check on impurities of many sorts, though it would have passed without the cases in Ge. It missed 6 of 24 measured levels, and we allowed at most a fifth. With each missed one put at a band edge, it was off by 19% of the gap on average, and a guess of mid-gap by 28%. That leaves out 82 more, which it hadn't settled or hadn't been run for. Of the 17 in hosts other than Ge it missed 3, and was off by 14%, against that guess's 25%."}, "notes": ["Only the nearest neighbours are listed, so longer bonds may be left out. An element's sites are numbered in the order in which the structure lists them.", "The remaining notes are on the crystal's structure and ground state.", "In a wide-gap oxide of Ti, V, Nb, Ta, Mo or W, the gap in r²SCAN is typically 0 to 15% below the measured edge of absorption, by our tests."], "caution": "Some of these results are doubtful; see the notes after them.", "structure": {"cell": {"a": 12.82, "b": 4.867, "c": 5.534, "beta": 103.83}, "sites": [["Ta", "8f", 0.1403, 0.2463, 0.2653], ["O", "4e", 0, 0.1032, 0.25], ["O", "8f", 0.1103, 0.4452, 0.975], ["O", "8f", 0.2049, 0.0707, 0.6276]], "relaxed_in": "r²SCAN", "starting_structure": "a calculated one from the Open Quantum Materials Database"}, "values": {"host_band_gap_eV": 5.71, "stable_charges": [1, 0], "further_charges_may_be_stable": true, "transition_levels": [{"charges": "+1/0", "above_valence_band_eV": 4.87, "below_conduction_band_eV": 0.84}], "capture_of_a_carrier": {"charge_before": 0, "captures": "hole", "zero_phonon_line_eV": 4.87, "relaxation_energy_eV": 0.9, "mean_phonon_energy_meV": 96, "huang_rhys_factor": 9.3, "classical_barrier_to_nonradiative_capture_eV": 4.38, "emission_peak_if_radiative_eV": 3.97, "emission_width_at_300_K_eV": 0.71}}, "ground_state": {"method": "r²SCAN", "program": "our DFT code", "energy_above_hull_meV_per_atom": 0, "magnetic_order": "none"}, "notes_on_the_results": {"notes": ["Charges from +1 to −1 were calculated, in a supercell of 70 atoms whose images lie 9.7 Å apart. There, at one mean-value k-point, away from Γ, VASP relaxed 30 defect structures with PBEsol, and then, with r²SCAN, the best at each charge that the defect held. A relaxation stops, often at its first step in the second functional, once it is predicted to gain under 4 meV more in the first or 8 meV in the second, and that gain is counted. One that runs out of steps may have up to 50 meV left. The size correction (after Kumagai and Oba) uses a static permittivity of 20 to 47 by axis. Each of three sites of O had its own search through the charges. The numbers here are for the site O2, on which the defect costs least in r²SCAN, to within 0.05 eV, at a charge of 0.", "VASP then relaxed the perfect cell and two of the defect's structures in DD-RSH-CAM, on the same lattice. The perfect cell's atoms moved by up to 0.07 Å, which gained 0.40 eV, and the defect's structures were given the same moves beforehand. The valence-band top is the perfect cell's highest level, moved by r²SCAN's step from its k-point to the true top. The gap of 5.71 eV is DD-RSH-CAM's by our DFT code on r²SCAN's structure, plus the 0.03 eV by which relaxing widened it at the cell's k-point. These values leave out spin–orbit coupling, which narrows the ground state's gap by 0.04 eV. DD-RSH-CAM's share of exact exchange falls from 100% at short range to 20% at long range, which is the inverse of the crystal's electronic permittivity, and is half way between at 0.3 Å. Where a band edge is made of d levels whose shell isn't full, DD-RSH-CAM's gap can be far too wide: by 1 to 3 eV in the monoxides from MnO to NiO (Liu et al., 2020, J. Phys.: Condens. Matter 32, 015502). In our tests it is 0.7 eV too wide in TiO₂, whose shell is empty, and in LiCoO₂, whose cobalt has no moment, it is 6.5 eV where HSE06 gives 4.2.", "With r²SCAN, VASP also relaxed the states that are stable or nearly so in a larger supercell, of 168 atoms whose images lie 12.8 Å apart, and corrected them likewise. That changed their energies by +0.01 eV at +1 and 0.00 eV at 0. DD-RSH-CAM wasn't run in that cell, and its energies at those charges are given the same changes.", "As the Fermi level rises through the gap, the defect's charge goes from +1 to 0. (+1/0) lies 4.87 eV above the valence-band top and 0.84 eV below the conduction-band bottom. No negative state was found to be stable in the gap (but no starting structure put a second electron into the first one's distortion).", "Counting from the valence-band top, the study from r²SCAN's energies, in HSE06's gap of 4.7 eV, has (+1/0) at 4.15 eV. That puts (+1/0) 0.54 eV below HSE06's conduction-band bottom. That study's energy at a charge of 0 isn't plain r²SCAN's, whose self-interaction tends to spread a carrier. The trapped electron's energy is taken from its orbital, as calculated in the same structure without that carrier.", "At a charge of +1, it has 2 Ta at 1.94 to 2.06 Å, where O had 2 Ta at 1.82 to 1.98 Å. At a charge of 0, with one unpaired electron and 71% of the atoms' spin on one Ta, it has 2 Ta at 1.91 to 2.02 Å, where O had 2 Ta at 1.82 to 1.98 Å.", "The defect's own relaxation in DD-RSH-CAM gained 0.01 eV at +1 and 0.02 eV at 0. With self-interaction taken out, the study in r²SCAN traps an electron 0.54 eV from the conduction-band bottom, at a charge of 0. Methods can differ by half an eV or more on such a carrier, even on one structure.", "At a charge of 0 the defect can capture a hole from the valence-band top, which frees 4.87 eV. The atoms then move, by 2.2 amu^½ Å in mass-weighted distance, and give 0.90 eV to phonons, so the emission peaks at 3.97 eV. Of that relaxation, 0.33 eV is the correction for the cell's size, mostly for the ions' polarisation beyond it. The motion and its forces are only those within the cell. By the forces that set off that motion, the phonons' mean energy is 96 meV, and so the Huang–Rhys factor is 9.3. That makes the band 0.69 eV wide at half its height in the cold, and 0.71 eV at 300 K. The two states' parabolas cross 4.4 eV up, which is the classical barrier to capture without light. Any error in DD-RSH-CAM's gap passes into these energies. Stiff modes rule the phonons' mean energy, so the Huang–Rhys factor is a lower bound. This hybrid's light wasn't checked against measurement.", "At a charge of −1 the extra electrons spread widely from each of the search's usual starting structures that settled in PBEsol, whose conduction band lies too low. So four distorted starting structures were relaxed again at a k-point where that band lies 0.09 eV higher. None gave a settled structure with those electrons localised in the gap. A DX centre isn't ruled out.", "The levels on the other sites are only for information, and are from r²SCAN's energies in the first supercell, counted from HSE06's valence-band top. On O3 it costs 0.37 eV more in mid-gap, and has (+1/0) at 4.29 eV. On O1 it costs 0.41 eV more in mid-gap, and has (+1/0) at 4.15 eV.", "The functionals r²SCAN, HSE06 and DD-RSH-CAM agree that this defect can turn positive (a donor level), and that it is stable at a charge of +1 and 0. A level counts here however deep it is, and needn't dope the crystal. Further charges may be stable in each. The one level that can be compared is (+1/0): r²SCAN, HSE06 and DD-RSH-CAM put it 88%, 92% and 85% of the way up their gaps, and differ by 7% of the gap. These results aren't independent: each hybrid starts from r²SCAN's structures and spins and tries no other charge, and r²SCAN takes HSE06's band edges."]}, "run_times": {"this_property": ["Our DFT code, r²SCAN DFPT permittivity and Born charges with their ground state (14 atoms, 60 k-points, further k-points of its own for the field's response): 9 s on 16 vCPUs (Intel Xeon).", "Our DFT code, RPA@r²SCAN dielectric matrix at one q-point with its ground state (14 atoms, 6 k-points, 699 empty bands, 150 eV screening cutoff): 12 s on 16 vCPUs (AMD EPYC).", "Our DFT code, DD-RSH-CAM single point (14 atoms, 36 k-points): 28 s on 16 vCPUs (AMD EPYC).", "Our DFT code, DD-RSH-CAM's screened stand-in single point with band energies (14 atoms, 36 k-points, bands at 7 k-points): 66 s on 16 vCPUs (AMD EPYC).", "Our DFT code, r²SCAN single point (14 atoms, 60 k-points): 4 s on 4 vCPUs (AMD EPYC).", "Our DFT code, HSE06 single point with band energies (14 atoms, 36 k-points, bands at 7 k-points): 61 s on 16 vCPUs (AMD EPYC).", "Our DFT code, r²SCAN single point with band energies (14 atoms, 120 k-points, bands at 4 k-points): 8 s on 4 vCPUs (AMD EPYC).", "Our DFT code, r²SCAN DFPT Γ-point phonons, permittivity and Born charges with their ground state (14 atoms, 60 k-points, further k-points of its own for the field's response): 23 s on 16 vCPUs (AMD EPYC).", "pydefect, finite-size charge corrections, 43 runs: 1 to 4 s each on 4 vCPUs (AMD EPYC), summing to 73 s.", "Its runs, timed or not, include those on the perfect crystal, and the semilocal search for the defect's structures."]}}